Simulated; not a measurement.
{"title": "the first reaction of F₂ near the Ge–Si back bond of (*Si)GeF₃, on Si₀.₅Ge₀.₅(100)-(2×1), with one F on each dimer atom (after 2 F₂), at site 5", "sort": "an etchant's first reaction at a bond", "process": "chemical etching, by neutral molecules or atoms in a vacuum, with no ions, light or solvent", "equation": "the surface + F₂(g) → 2 F (together on a further Si55), with the surface's Si48–Si55 and Si55–F82 parted, and Si48–F82 formed", "notation": "A star marks an atom that is bound to the rest of the solid, a dot a dangling bond, and (g) one molecule or atom in the gas.", "surface": "Si₀.₅Ge₀.₅(100)-(2×1), with one F on each dimer atom. It was made from the H-ended face, with F in place of each H. The surface had already been through (*Ge)(*Si)(*SiF)GeF + F₂(g) → (*Ge)(*Si)GeF₂ + *SiF₂. Then came (*Ge)(*Si)GeF₂ + F₂(g) → (*Si)GeF₃ + *GeF. Each earlier step gave the lowest such product that a search found, whatever its barrier.", "molecules": ["F₂, fluorine"], "method": {"slab": "The slab was cut from the bulk crystal, with 7 atomic layers and an H-capped back. The lowest 2 layers and their H are held. For this record DFT relaxed all but the 32 held atoms of the slab's 84 (Ge₂₈Si₂₈H₁₆F₁₂), in a periodic cell of 11.07 by 11.07 Å at 90° (1.22 nm²) that is 27.5 Å high. The cell's sides and the held atoms' places were set beforehand, with our DFT code, another plane-wave PAW code.", "dft": "Plane-wave PAW DFT in VASP 6.6.1, with a cutoff of 500 eV, a 2×2 mesh of k-points shifted from Γ by 0.5 and 0.5 of a step, Gaussian smearing of 0.01 eV and a dipole correction. Each gas is one molecule in a box, at the same cutoff. The PAW datasets are VASP's F_GW_new, Ge_GW, Ge_d, H_GW and Si, whose projectors are applied in real space on slabs. Of an element's two, the one with the d shell as valence is for its atoms in the bonds that the search named, those that leave, those bound to N, O or F before the step, and a gas's. Structures were converged on r²SCAN+rVV10's own forces, to 0.03 eV/Å unless a doubt says otherwise, by our optimiser, in which a learned potential only chooses the next point. Each energy is then a single point from a fresh start, with its total moment held at a whole number. Where a closed shell on a slab had orbitals that polarise easily, or a narrow gap, a start with opposed moments was tried too, and a triplet if that won, if the gap was narrow or, in r²SCAN+rVV10, if one atom had filled and empty levels close together. A molecule with a small gap was tried at other total moments. Other methods began from r²SCAN+rVV10's moments, and on a slab kept an open shell's total. The lowest state is given, and that search can miss a lower one. The values in HSE06-D3(BJ), rev-vdW-DF2 and RPBE are such single points on r²SCAN+rVV10's structures, and not those methods' own minima or saddles. RPBE has no dispersion term, so can put a state that dispersion binds, as it does a large adsorbed molecule, far too high. Short launches in RPBE start each run, seed its spins, and print the charges of r²SCAN+rVV10's orbitals, which they then hold still. Their energies and forces, of which VASP can warn, aren't used. HSE06's exact exchange is on VASP's coarser grid (PRECFOCK = Fast), which by an estimate puts about 1% of such cases off by 0.02 to 0.05 eV, or over 10% of a small value.", "search": "Paths were searched with the potential PET-MAD (PET-MAD-S 1.6, learned from r²SCAN without spin), with D3(BJ) added. From 3 choices of reacting atoms it relaxed 112 poses with the bonds half made, tried to climb from 18 of them to saddles, and drove the bonds from 10 other starts, and found 10 paths, repeats included. The choices were of these sorts: end on; side on. 5 of the lowest paths were then tried in DFT. The record gives one that runs downhill from the gas if there is one, and otherwise the lowest, preferring those without side reactions. A lower path, or another reaction altogether, may exist. Any barrier between the gas and the path's start wasn't searched for in DFT. Beside those counts, a second search from 36 new starts, with another learned potential, offered DFT no further path. Paths that begin after some other reaction were refused.", "zero_point_terms": "They are harmonic, from the vibrations of 7 atoms at and around the reacting bonds, with all the others held. DFT's are from central differences of 0.03 Å, which soften the turning of an X–H, so that a free H₂'s or HF's reads up to about 200i cm⁻¹. "}, "known_errors": ["Where 17 saddles from the same search were set against experiments, mostly for small molecules on silicon and metals, r²SCAN+rVV10's energy from the gas was off by 0.38 eV on average (70% of their mean size), and too low in 16. Against seven measured activation energies of eliminations from silanes, halodisilanes and germanes in the gas, r²SCAN+rVV10 with zero-point terms was off by 0.18 eV on average (8%), and missed our mark on the changes between like reactions (0.28 eV off, or about 100% of their mean size). On those molecules ωB97M-V (7%) and CCSD(T) (5%) met our marks. The highest step of one atom's removal didn't predict the measured activation energies of eight whole etches of Si and SiO₂, and missed our mark. Three of those, all by halogens or their atoms, had a stage for which no path to a stable product was found, and the other five were off by 0.8 eV on average (about 80%). These checks, and any counts of repeated searches, are from calculations in our DFT code, another code. The quickest 26 of 28 steps that were searched afresh in both codes had the same sort of outcome, though in one a search found only a part of the path. Their r²SCAN+rVV10 barriers and other energies differed by a mean 0.018 eV (under 2%), and by at most 0.05 eV but for two reaction energies (0.13 and 0.28 eV), whose searches probably found different products. The other 2 weren't compared.", "In a random 44 steps with a whole barrier, a harder search from another seed moved that by a mean 0.04 eV (3%), and lowered no highest saddle by over 0.05 eV, but in two it found only a barrier 0.3 or 0.5 eV (5 or 48%) higher. Of eight with a partial or stray path, it lowered one by 1.05 eV (75% of those barriers' mean). Of 11 with no barrier, it gave a saddle in one. ", "Energies are electronic ones, extrapolated to no smearing, with no zero-point, thermal or entropy terms and no spin–orbit coupling. They hold for this slab and coverage, and the slab's size wasn't varied for this case.", "A surface that earlier steps prepared may not be in its lowest form. ", "Only this bond was searched, so the etchant may react more easily at another. "], "doubts": ["The alloy is one random arrangement, with each layer half Ge and every dimer Si–Ge, whereas Ge gathers at a real face.", "Some of these results are doubtful; see the notes after them."], "reacting_bonds": {"mechanism_searched": "A search for the cleavage of just this bond found no path from the whole etchant and surface. So this one asked only for one F–F bond's parting beside it, and the equation tells what followed.", "how_the_search_began": "end on", "bonds_to_break": ["F85–F86"], "pairs_that_the_search_drew_together": ["Si43–F85"]}, "outcome": "No barrier was found along this path. DFT followed it downhill to the reacted state. It starts 0.18 eV below the reactants apart, with the gas's nearest atom 2.6 Å from one of the surface's. That took a rough scan of the bonds' lengths out of a shallow minimum, which rose by no more than 0.01 eV.", "values": [{"quantity": "barrier from the path's start to its end", "definition": "No saddle was found, in r²SCAN+rVV10. The other methods didn't test that.", "eV": {"r²SCAN+rVV10": 0.0}}, {"quantity": "adsorption energy", "definition": "The energy of the path's start less that of the reactants apart. It's negative where the gas binds, before it reacts. Only places near the reacting sites were searched.", "eV": {"r²SCAN+rVV10": -0.18, "HSE06-D3(BJ)": -0.04, "rev-vdW-DF2": -0.13, "RPBE": 0.13}, "agreement": "The slab's 3 methods with dispersion agree on the sign, and span 0.14 eV, or 78% of r²SCAN+rVV10's value. RPBE, without dispersion, has the opposite sign to r²SCAN+rVV10.", "zero_point_term_to_add_eV": {"r²SCAN+rVV10": 0.02}}, {"quantity": "reaction energy", "definition": "The energy of the path's end less that of the reactants apart. It's negative where the step releases energy. The product is the minimum in which this path ends, and may not be the lowest.", "eV": {"r²SCAN+rVV10": -7.62, "HSE06-D3(BJ)": -7.28, "rev-vdW-DF2": -7.1, "RPBE": -6.42}, "agreement": "The slab's 3 methods with dispersion agree on the sign, and span 0.52 eV, or 7% of r²SCAN+rVV10's value. RPBE, without dispersion, has the same sign as r²SCAN+rVV10.", "zero_point_term_to_add_eV": {"r²SCAN+rVV10": 0.08}}], "states": {"about": "All of these are r²SCAN+rVV10's, unless a key names another method. An atom's number is its place in the cell, and a bonded neighbour is any atom within about 1.3 times the sum of the covalent radii, which at a saddle can be a mere contact. Energies count from the surface before the step, with any arriving gas far away. A slab's gap and edges are those of the whole thin slab at its k-points, surface states and underside included, so they aren't the material's own. Those points omit Γ, so they can overstate even the slab's gap, and serve only to compare states. Where a molecule has no bound empty level, its LUMO is a state of its box. The dipole is the whole cell's, and is positive where its positive end is on top. Bader's charges are left out where their basins were doubtful, and on a slab with covalent bonds between like atoms, where their signs can mislead. Hirshfeld's are on another scale, and are usually several times smaller. ", "in_order": [{"state": "the surface before the step", "is": "a minimum", "bonded_neighbours_Å": {"Si43": "Si51 2.35, Si34 2.36, Si35 2.37, Ge54 2.37"}, "hirshfeld_charges_e": {"Si43": 0.01}, "gap_eV": {"r²SCAN+rVV10": 1.66, "HSE06-D3(BJ)": 2.08}, "band_edges_from_the_vacuum_eV": {"r²SCAN+rVV10": {"highest_filled": -7.3, "lowest_empty": -5.64}, "HSE06-D3(BJ)": {"highest_filled": -7.65, "lowest_empty": -5.56}}, "dipole_e_Å": -1.54}, {"state": "the arriving gas", "is": "a molecule of F₂", "lengths_Å": {"F85–F86": 1.4}, "bonded_neighbours_Å": {"F85": "F86 1.40", "F86": "F85 1.40"}, "hirshfeld_charges_e": {"F85": 0.0, "F86": 0.0}, "homo_lumo_gap_eV": {"r²SCAN+rVV10": 4.66, "HSE06-D3(BJ)": 7.13}}, {"state": "the path's start", "is": "a minimum", "energy_eV": -0.18, "lengths_Å": {"F85–F86": 1.4, "Si43–F85": 5.11}, "bonded_neighbours_Å": {"Si43": "Si51 2.35, Si34 2.36, Si35 2.37, Ge54 2.37", "F85": "F86 1.40", "F86": "F85 1.40"}, "hirshfeld_charges_e": {"Si43": 0.01, "F85": 0.02, "F86": 0.03}, "gap_eV": {"r²SCAN+rVV10": 1.42, "HSE06-D3(BJ)": 2.08}, "dipole_e_Å": -1.51}, {"state": "the path's end", "is": "a minimum", "energy_eV": -7.62, "lengths_Å": {"F85–F86": 2.57, "Si43–F85": 4.96}, "bonded_neighbours_Å": {"Si43": "Si51 2.35, Si34 2.36, Si35 2.37, Ge54 2.37", "F85": "Si55 1.58", "F86": "Si55 1.56"}, "hirshfeld_charges_e": {"Si43": 0.02, "F85": -0.16, "F86": -0.16}, "gap_eV": {"r²SCAN+rVV10": 1.74, "HSE06-D3(BJ)": 2.15}, "dipole_e_Å": -1.57, "other_bonds_since_the_reactants": "Si48–F82, Si55–F85 and Si55–F86 formed, and Si48–Si55 and Si55–F82 parted"}]}, "structures": {"about": "Positions in Å of the reacting groups and the atoms that hold them, with the vacuum along +z. The minima and saddles are r²SCAN+rVV10's. The slab is periodic in its plane, so two bonded atoms may be printed a cell apart.", "the path's start": "Si34 5.62 8.33 12.59; Si35 2.71 10.97 12.46; Si43 4.26 9.82 13.82; Si51 5.08 11.59 15.13; Ge54 3.84 8.42 15.69; Si55 11.02 11.17 15.16; F85 7.84 10.92 17.30; F86 9.13 10.68 17.78", "the path's end": "Si34 5.61 8.32 12.58; Si35 2.81 11.00 12.37; Si43 4.27 9.83 13.81; Si51 5.09 11.58 15.14; Ge54 3.84 8.42 15.66; Si55 9.80 10.97 15.89; F85 8.31 10.99 16.44; F86 10.76 10.50 17.02"}, "notes_on_the_results": {"doubts": ["By the path's end, Si48–Si55 and Si55–F82 parted too. The search didn't ask for that, and the energies include it."]}, "run_times": ["r²SCAN+rVV10 relaxation in VASP, with the learned potential PET-MAD choosing the steps, 2 runs (80 atoms): 588 to 667 s each on 16 vCPUs (AMD EPYC).", "r²SCAN+rVV10 single point in VASP, after a rough start in RPBE, 20 runs (80 to 86 atoms): 288 to 1,144 s each on 32 vCPUs (AMD EPYC, Intel Xeon).", "search for the lowest product with the learned potential PET-MAD and D3(BJ), 3 runs (82 to 86 atoms): 98 to 332 s each on 16 vCPUs (AMD EPYC, Intel Xeon).", "r²SCAN+rVV10 relaxation of a molecule in VASP, with the learned potential PET-MAD choosing the steps, 3 runs (2 to 5 atoms): 99 to 126 s each on 8 vCPUs (AMD EPYC, Intel Xeon).", "r²SCAN+rVV10 single point of a molecule in VASP, after a rough start in RPBE, 3 runs (2 to 5 atoms): 93 to 135 s each on 8 vCPUs (AMD EPYC, Intel Xeon).", "r²SCAN+rVV10 relaxation in VASP, with the learned potential PET-MAD choosing the steps, 16 runs (81 to 86 atoms): 324 to 1,271 s each on 32 vCPUs (AMD EPYC, Intel Xeon).", "relaxations with the learned potential PET-MAD and D3(BJ) (84 atoms): 202 s on 8 vCPUs (AMD EPYC).", "search for the step's paths with the learned potential PET-MAD and D3(BJ), 2 runs (86 atoms): 1,392 to 7,809 s each on 16 vCPUs (AMD EPYC).", "starts for a second search with the learned potential PET-MAD and D3(BJ), 2 runs (86 atoms): 203 to 368 s each on 8 vCPUs (AMD EPYC, Intel Xeon).", "searches for saddles and their ends with a learned potential, and not DFT, 2 runs (86 atoms): 185 to 191 s each on one shared H100.", "r²SCAN+rVV10 search for saddles and their ends in VASP, with the learned potential PET-MAD choosing the steps, 2 runs (86 atoms): 22,755 to 35,144 s each on 32 vCPUs (Intel Xeon).", "first guesses at the step's saddles with the learned potential PET-MAD and D3(BJ) (86 atoms): 250 s on 16 vCPUs (Intel Xeon).", "relaxations with a learned potential, and not DFT (81 atoms): 6 s on one shared H100.", "checks of the proposed structures with the learned potential PET-MAD and D3(BJ) (86 atoms): 39 s on 8 vCPUs (AMD EPYC).", "rev-vdW-DF2 single point of a molecule in VASP, after a rough start in RPBE, 2 runs (2 to 5 atoms): 37 to 82 s each on 8 vCPUs (AMD EPYC, Intel Xeon).", "RPBE single point of a molecule in VASP, after a rough start in RPBE, 2 runs (2 to 5 atoms): 24 to 48 s each on 8 vCPUs (AMD EPYC, Intel Xeon).", "HSE06-D3(BJ) single point of a molecule in VASP, after a rough start in RPBE, 2 runs (2 to 5 atoms): 30 to 34 s each on 8 vCPUs (AMD EPYC, Intel Xeon).", "rev-vdW-DF2 single point in VASP, after a rough start in RPBE, 6 runs (81 to 86 atoms): 226 to 438 s each on 16 vCPUs (AMD EPYC, Intel Xeon).", "RPBE single point in VASP, after a rough start in RPBE, 6 runs (81 to 86 atoms): 196 to 329 s each on 16 vCPUs (AMD EPYC, Intel Xeon).", "HSE06-D3(BJ) single point in VASP, after a rough start in RPBE, 6 runs (81 to 86 atoms): 1,102 to 4,780 s each on 32 vCPUs (AMD EPYC, Intel Xeon).", "r²SCAN+rVV10 force constants by finite differences in VASP, 7 runs (81 to 86 atoms): 3,837 to 9,403 s each on 32 vCPUs (AMD EPYC, Intel Xeon).", "r²SCAN+rVV10 force constants by finite differences in VASP, 2 runs (2 to 5 atoms): 323 to 847 s each on 8 vCPUs (AMD EPYC, Intel Xeon).", "search for open lines to the bond with the learned potential PET-MAD and D3(BJ) (86 atoms): 360 s on 16 vCPUs (Intel Xeon).", "r²SCAN+rVV10 search for a direct attack in VASP, with the learned potential PET-MAD choosing the steps (86 atoms): 13,685 s on 32 vCPUs (AMD EPYC)."]}